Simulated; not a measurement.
{"formula": "Ba5Fe3F19", "space_group": "I4/m", "property": "relaxed structure and formation energy", "method": {"name": "r²SCAN+U (U = 2.5 eV on Fe)", "program": "dft", "known_error": "On oxides and halides with a U in our tests, it missed measured formation enthalpies by 0.03 eV per atom and volumes by 1% on average. Its competing phases and elements may have used any of our builds. Put on one zero, their energies agreed within 0.13 meV per atom in nine of ten, but about one magnetic run in fifty ended in another state."}, "notes": ["A learned potential took the relaxation's first steps, and DFT finished it. No distortion of lower symmetry was looked for, except any that an order of spins or orbitals brings, so the crystal may be unstable against one.", "The hull is built from a list of measured and predicted phases of these elements, in the same method. Most of those were relaxed by a learned potential and then loosely by DFT, which in a few left the potential's cell as it was.", "The energies of the metals with a U, and of O₂, F₂ and Cl₂, each have a shift that is fitted to measured formation enthalpies.", "In our tests on fluorides of Cr and Co, the method favoured the metal's higher valence by about 0.2 eV per metal atom, which bears on the energy above the hull.", "A label such as Ba1 counts that element's sites, in the structure's order.", "The formation energy is relative to bcc Ba, Fe's fitted energy and F₂'s fitted energy.", "Our list of phases has no other structure of this formula, so none was compared.", "In our tests on five chlorides and bromides, the gap in r²SCAN with a U was up to 1.5 eV too narrow. We have tested no fluoride, whose gap may be several eV too narrow.", "r²SCAN+U can choose the wrong magnetic order, or give one to a crystal that really has none."], "caution": "Some of these results are doubtful; see the notes after them.", "values": {"formation_energy_eV_per_atom": -3.545, "energy_above_hull_meV_per_atom": 0, "band_gap_eV": 3.39, "gap_is_direct": true, "least_direct_gap_eV": 3.39, "density_g_per_cm3": 4.76, "volume_Å3_per_atom": 15.71, "magnetic_order": "antiferromagnetic", "kind_of_order_is_decided_in_this_method": false, "net_moment_μB_per_formula_unit": 0.0, "dimensions_of_bonding": 3, "is_polar": false, "nearest_neighbours_Å": {"Fe–F": 1.92, "F–F": 2.47, "Ba–F": 2.49}, "neighbours": {"Ba1": "12 F (4 at 2.66, 4 at 2.83 and 4 at 3.28 Å) [distorted BaF₁₂ cuboctahedron]", "Ba2": "10 F at 2.49 to 3.17 Å [1 more F at 3.30 Å]", "Ba3": "9 F at 2.66 to 2.95 Å [2 more F at 3.50 Å]", "Fe1 and Fe2": "6 F at 1.92 to 1.95 Å [FeF₆ octahedron, angles 84 to 95°]", "F1 and F2": "2 Fe at 1.92 to 1.94 Å (180° apart)", "F3": "1 F at 2.47 Å and 4 Ba (1 at 2.49, 1 at 2.73 and 2 at 2.83 Å)", "F4": "1 Fe at 1.94 Å and 3 Ba (2 at 2.66 and 1 at 2.74 Å)", "F5 and F8": "1 Fe at 1.92 to 1.94 Å and 2 Ba at 2.66 to 2.95 Å", "F6 and F7": "1 Fe at 1.92 to 1.95 Å and 3 Ba (2 at 2.66 to 2.83 and 1 at 3.17 to 3.28 Å)"}, "shortest_distances_of_other_pairs_Å": {"Ba–Fe": 3.67, "Fe–Fe": 3.83, "Ba–Ba": 3.86}, "lowest_mixture_of_other_formulas": [{"formula": "BaFeF5", "space_group": "P2_1/c", "share_of_atoms": 0.778, "formation_energy_eV_per_atom": -3.359, "structure_is_from": "the Materials Project"}, {"formula": "BaF2", "space_group": "Fm-3m", "share_of_atoms": 0.222, "formation_energy_eV_per_atom": -4.197, "structure_is_from": "the Materials Project"}], "energy_above_that_mixture_meV_per_atom": 0}, "structure": {"cell": {"a": 14.827, "c": 7.717}, "sites": [["Ba", "4d", 0, 0.5, 0.25], ["Ba", "8h", 0.0535, 0.2158, 0], ["Ba", "8h", 0.2554, 0.4241, 0], ["Fe", "4e", 0, 0, 0.2517], ["Fe", "8h", 0.1779, 0.6589, 0], ["F", "2a", 0, 0, 0], ["F", "2b", 0, 0, 0.5], ["F", "8h", 0.0757, 0.3825, 0], ["F", "8h", 0.1152, 0.5442, 0], ["F", "8h", 0.2308, 0.2451, 0], ["F", "16i", 0.0531, 0.8821, 0.2353], ["F", "16i", 0.0905, 0.6977, 0.1743], ["F", "16i", 0.1025, 0.243, 0.3309]], "relaxed_in": "r²SCAN+U (U = 2.5 eV on Fe)", "before_relaxation": {"source": "a guess, made by putting other elements into another crystal's structure, and relaxing or resizing it with learned potentials", "space_group": "I4/m", "cell": {"a": 14.949, "c": 7.716}, "sites": [["Ba", "4d", 0, 0.5, 0.25], ["Ba", "8h", 0.0542, 0.2189, 0], ["Ba", "8h", 0.2517, 0.4294, 0], ["Fe", "4e", 0, 0, 0.2506], ["Fe", "8h", 0.1764, 0.6601, 0], ["F", "2a", 0, 0, 0], ["F", "2b", 0, 0, 0.5], ["F", "8h", 0.0759, 0.3834, 0], ["F", "8h", 0.111, 0.5462, 0], ["F", "8h", 0.2332, 0.2473, 0], ["F", "16i", 0.046, 0.88, 0.2332], ["F", "16i", 0.0905, 0.6985, 0.1746], ["F", "16i", 0.1012, 0.2489, 0.3289]]}}, "notes_on_the_results": {"notes": ["Through its 12 F, Ba1 shares faces with 6 Ba, and edges with 4 Ba and 4 Fe. Through its 10 F, Ba2 shares faces with 2 Ba, edges with 5 Ba and 3 Fe, and corners with 2 Ba and 3 Fe. Through its 9 F, Ba3 shares faces with 4 Ba and 1 Fe, an edge with 1 Ba, and corners with 2 Ba and 5 Fe. Through its 6 F, Fe1 shares edges with 4 Ba, and corners with 4 Ba and 2 Fe (Fe–F–Fe 180°). Through its 6 F, Fe2 shares a face with 1 Ba, edges with 3 Ba, and corners with 6 Ba.", "The relaxed crystal is itself among the listed phases, one built by analogy with a form of Ba₅Al₃F₁₉.", "The magnetic order is undecided, since the lowest states are too close to rank with confidence.", "Occupations of the d shells' natural orbitals, out of 1 for each spin, with U = 2.5 eV on Fe: Fe1, majority 0.99 × 5 and minority 0.22, 0.19, 0.09, 0.08 × 2; Fe2, majority 0.99 × 5 and minority 0.21, 0.20, 0.08 × 3.", "The band gap is direct, at a point near k = (0.67, 0, 0.44). Here k is in the reciprocal axes of the conventional cell."]}, "run_times": {"relaxation_and_ground_state": ["The learned potential PET-OMat, first guess at the structure, which DFT may not use (54 atoms): 15 s on 4 vCPUs (AMD EPYC).", "r²SCAN+U single point, 24 runs (spin-polarised): from 17 s (54 atoms, 3×3×3 k-mesh, light settings) to 1.9 min (54 atoms, 45 k-points) on 16 vCPUs, summing to 16 min.", "r²SCAN+U relaxation (54 atoms, 3×3×3 k-mesh, spin-polarised, 7 steps): 38 s on 16 vCPUs (AMD EPYC).", "r²SCAN+U single point (54 atoms, 3×3×3 k-mesh, light settings): 62 s on 16 vCPUs (AMD EPYC).", "r²SCAN+U single point with band energies, 2 runs (54 atoms, 45 k-points, spin-polarised): 2.0 min (bands at 32 k-points) and 3.1 min (bands at 62 k-points) on 16 vCPUs (AMD EPYC).", "Together these used 6.0 vCPU-hours."]}}